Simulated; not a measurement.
{"formula": "LaBi3Cr4O12", "space_group": "Pm", "property": "magnetocrystalline anisotropy and orbital moments", "method": {"name": "r²SCAN with spin–orbit coupling, in the projected form, by second variation, without the spins' canting", "program": "dft", "known_error": "On insulators with first-row d³ or high-spin d⁵ ions in our tests, it missed the measured anisotropy by up to 0.35 meV per magnetic atom. On eight of those in the DFT code, second variation missed by up to 0.13 meV, which was half of that crystal's measured value, and gave the wrong sign for one with a tiny anisotropy. r²SCAN has no unique form for spins that can tilt. On 60 random magnets with small cells, in the DFT code but with older PAW data and coarser k-meshes, the spin–orbit part in its multicollinear form, which we trust less, differed from the projected form's by a median of 21%, and had the other sign for 6."}, "notes": ["The anisotropy is for 0 K, and includes the dipolar energy. We haven't tested the orbital moments against measurements.", "The remaining notes are on the crystal's structure and ground state.", "In our tests on oxides, the gap in r²SCAN with a U missed measured ones by 0.5 eV on average, and was about as often too wide as too narrow.", "With spin–orbit coupling a gap in r²SCAN+U is usually too narrow, so it needn't be nearer the real one than the gap without.", "r²SCAN+U can choose the wrong magnetic order, or give one to a crystal that really has none."], "caution": "Some of these results are doubtful; see the notes after them.", "structure": {"cell": {"a": 5.436, "b": 7.759, "c": 5.552, "beta": 90.21}, "sites": [["La", "1a", -0.0012, 0, -0.0051], ["Bi", "1a", 0.4836, 0, 0.5036], ["Bi", "1b", 0.496, 0.5, 0.4106], ["Bi", "1b", 0.9814, 0.5, 0.9097], ["Cr", "2c", 0.4892, 0.251, 0.9578], ["Cr", "2c", 0.991, 0.2511, 0.4571], ["O", "1a", 0.5596, 0, 0.9348], ["O", "1a", 0.9052, 0, 0.4442], ["O", "1b", 0.0765, 0.5, 0.4778], ["O", "1b", 0.4045, 0.5, 0.9861], ["O", "2c", 0.1971, 0.2137, 0.7487], ["O", "2c", 0.2852, 0.2069, 0.2511], ["O", "2c", 0.6967, 0.2925, 0.6659], ["O", "2c", 0.7868, 0.2913, 0.1631]], "relaxed_in": "r²SCAN+U (U = 1 eV on Cr)", "starting_structure": "a guess, made by putting other elements into another crystal's structure, and relaxing or resizing it with learned potentials"}, "values": {"anisotropy_constant_MJ_per_m3": 0.0015, "anisotropy_energy_meV_per_magnetic_atom": 0.0006, "hard_axis": "[0.09 0 1]", "direction_is_clear_of_the_known_error": false, "orbital_moments_μB": {"spins along [1 0 −0.09]": {"Cr1": -0.025, "Cr2": -0.025}, "spins along b": {"Cr1": -0.026, "Cr2": -0.027}}}, "ground_state": {"method": "r²SCAN+U", "program": "dft", "energy_above_hull_meV_per_atom": 18, "magnetic_order": "antiferromagnetic"}, "notes_on_the_results": {"notes": ["In the calculated order, spins are opposed in all of the Cr2–Cr2 pairs at 3.86 Å and in all of the Cr1–Cr1 pairs at 3.86 Å. An element's sites are numbered as they come in the structure. The real crystal's pattern can be another.", "Spin–orbit coupling is added to the collinear state by second variation. In r²SCAN the spin moments within atomic spheres are Cr1 ±2.36, Cr2 ±2.36 μB. This calculation leaves out the U, so its moments and gap differ from the ground state's. Without spin–orbit coupling, and on a rough k-mesh, the gap is about 2.4 eV.", "The easiest direction comes out as [1 0 −0.09]. Spins along b cost 0.0006 meV per magnetic atom more, and along [0.09 0 1], the hardest, 0.0229. The barrier between the first two is K = 0.0015 MJ/m³, to within about 0.0017 from the k-points and their smearing. K is too near its error, so which direction is easier isn't settled.", "In meV per magnetic atom, the energy along b less that along [1 0 −0.09] is made of +0.0001 from spin–orbit coupling in second variation and +0.0005 from the dipolar fields between the atoms (without a sample's shape). Half the change in each element's spin–orbit energy is La −0.0009, Bi +0.0008, Cr +0.0001, O −0.0005. That splits what two elements cause together equally between them, and would add up to the first part if second order were exact. Here the shares add up to −0.0005, which is far from it, so they are at best a rough guide to which element causes the anisotropy.", "Orbital moments are means over a site's atoms, projected on orthogonalised (Löwdin) atomic orbitals, in second variation, and positive where parallel to the atom's spin.", "The elements' parts add up to far more than the first part, as second order isn't enough, so second variation may be far off a self-consistent result.", "The dipolar part is summed over the spin density of the run without spin–orbit coupling. It leaves out each atom's field on itself, taking an atom to be all the points that lie nearest to it.", "In its projected form, r²SCAN sees the spin density only along the direction that is being tested, so a tilt of the spins away from that direction has no exchange field. Symmetry lets the spins cant when they lie along some of these directions. The projected form leaves out the energy of that canting, which can exceed the whole anisotropy, and reverse its sign. Second variation in the multicollinear form, which includes canting but can also give an ion a false anisotropy, above all one of spin ½, would make the whole energy along b less that along [1 0 −0.09] −0.0010 meV per magnetic atom, in place of +0.0006.", "The finest k-mesh has 1,215 points, with a smearing of 0.05 eV. The directions are compared by their free energies at that smearing. The PAW data and the cutoff, of 594 eV, are the defaults of the DFT code."]}, "run_times": {"this_property": ["r²SCAN single point (20 atoms, 45 k-points, spin-polarised): 63 s on 8 vCPUs (Intel Xeon).", "NumPy and SciPy, dipolar sum over the spin density: 10 s on 8 vCPUs (Intel Xeon).", "r²SCAN single point with force-theorem magnetic anisotropy, continued from the converged state, 3 runs (20 atoms, 45 k-points, spin-polarised): from 4.3 min (360-point k-mesh for the non-self-consistent bands) to 13 min (1,215-point k-mesh for the non-self-consistent bands) on 8 vCPUs (Intel Xeon), summing to 23 min.", "Together these used 3.3 vCPU-hours."]}}